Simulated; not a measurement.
{"formula": "Y3RhPt2Zn2Sn", "space_group": "Amm2", "property": "relaxed structure and formation energy", "method": {"name": "r²SCAN", "program": "our DFT code", "known_error": "On alloys and other crystals with few anions or none in our tests, it missed measured formation enthalpies by 0.05 eV per atom and volumes by 1.5% on average. Its competing phases and elements may have used any of our builds. Put on one zero, their energies agreed within 0.13 meV per atom in nine of ten, but about one magnetic run in fifty ended in another state."}, "notes": ["A learned potential took the relaxation's first steps, and DFT finished it. No distortion of lower symmetry was looked for, except any that an order of spins or orbitals brings, so the crystal may be unstable against one.", "The values with spin–orbit coupling rest on a further run, with no atom moved. All the others leave it out. In our tests on six compounds, our DFT code and VASP differed by 0.01 eV per atom on average in the coupling's effect on the formation energy.", "The hull is built from a list of measured and predicted phases of these elements, in the same method. Most of those were relaxed by a learned potential and then loosely by DFT, which in a few left the potential's cell as it was.", "In our tests the cohesive energies of 22 transition metals missed by 0.4 eV per atom on average, and a compound carries its elements' errors in proportion.", "The states at the Fermi level are averaged over about 0.1 eV.", "A label such as Y1 counts that element's sites, in the structure's order.", "Our list of phases has no other structure of this formula, so none was compared.", "r²SCAN puts grey tin, the reference for Sn, about 0.1 eV per atom too far below white tin, the metal (against the real difference in Mehl et al., arXiv:2010.07168). So a metal's formation energy can be about 0.1 eV too high for each Sn atom, as our fit to measured intermetallics also finds, with a wide scatter. That changes its energy above the hull only where elemental Sn is a competing phase."], "values": {"formation_energy_eV_per_atom": -0.979, "energy_above_hull_meV_per_atom": 31, "cohesive_energy_eV_per_atom": 4.91, "band_gap_eV": 0.0, "states_at_fermi_level_per_eV_per_atom": 0.62, "unenhanced_sommerfeld_coefficient_mJ_per_K2_per_mol_of_atoms": 1.47, "density_g_per_cm3": 9.28, "volume_Å3_per_atom": 20.06, "magnetic_order": "none", "formation_energy_with_spin_orbit_eV_per_atom": -0.967, "band_gap_with_spin_orbit_eV": 0.0, "states_at_fermi_level_with_spin_orbit_per_eV_per_atom": 0.62, "dimensions_of_bonding": 3, "is_polar": true, "nearest_neighbours_Å": {"Rh–Zn": 2.65, "Rh–Sn": 2.67, "Pt–Zn": 2.79, "Y–Rh": 2.82, "Y–Pt": 2.92}, "neighbours": {"Y1": "1 Rh at 2.82 Å, 4 Pt at 2.97 Å, 4 Zn at 3.21 Å and 2 Sn at 3.29 Å", "Y2": "4 Pt (2 at 2.92 and 2 at 2.95 Å), 1 Rh at 3.08 Å, 4 Zn (2 at 3.14 and 2 at 3.24 Å) and 2 Sn at 3.28 Å", "Rh": "4 Zn at 2.65 Å, 2 Sn at 2.67 Å and 3 Y (1 at 2.82 and 2 at 3.08 Å)", "Pt": "2 Zn at 2.79 and 2.80 Å, 1 Sn at 2.87 Å and 6 Y (2 at 2.92, 2 at 2.95 and 2 at 2.97 Å)", "Zn": "2 Rh at 2.65 Å, 2 Pt at 2.79 and 2.80 Å, 1 Sn at 3.12 Å, 6 Y (2 at 3.14, 2 at 3.21 and 2 at 3.24 Å) and 1 Zn at 3.24 Å", "Sn": "2 Rh at 2.67 Å, 2 Pt at 2.87 Å, 2 Zn at 3.12 Å and 6 Y (4 at 3.28 and 2 at 3.29 Å)"}, "shortest_distances_of_other_pairs_Å": {"Y–Y": 3.82, "Rh–Rh": 3.85, "Pt–Pt": 3.85, "Sn–Sn": 3.85}, "lowest_mixture_of_other_formulas": [{"formula": "YPtZn", "space_group": "Pnma", "share_of_atoms": 0.667, "formation_energy_eV_per_atom": -1.04, "structure_is_by_analogy": true}, {"formula": "YRhSn", "space_group": "P-62m", "share_of_atoms": 0.333, "formation_energy_eV_per_atom": -0.951, "structure_is_from": "the Materials Project"}], "energy_above_that_mixture_meV_per_atom": 31}, "structure": {"cell": {"a": 3.848, "b": 12.785, "c": 7.341}, "sites": [["Y", "2a", 0, 0, 0], ["Y", "4d", 0, 0.2067, 0.4009], ["Rh", "2a", 0, 0, 0.6156], ["Pt", "4e", 0.5, 0.1672, 0.1035], ["Zn", "4e", 0.5, 0.1268, 0.728], ["Sn", "2b", 0.5, 0, 0.3642]], "relaxed_in": "r²SCAN", "before_relaxation": {"source": "a calculated one from the Open Quantum Materials Database", "space_group": "Amm2", "cell": {"a": 3.848, "b": 12.912, "c": 7.4}, "sites": [["Y", "2a", 0, 0, 0], ["Y", "4d", 0, 0.206, 0.404], ["Rh", "2a", 0, 0, 0.6167], ["Pt", "4e", 0.5, 0.1669, 0.1056], ["Zn", "4e", 0.5, 0.1286, 0.7313], ["Sn", "2b", 0.5, 0, 0.3631]]}}, "notes_on_the_results": {"notes": ["The formation energy is relative to hcp Y (ferromagnetic in r²SCAN, unlike the real metal; the moments lower that metal by about 40 meV per Y atom), fcc Rh, fcc Pt, hcp Zn and grey Sn.", "No lower state came from starting with parallel spins."]}, "run_times": {"relaxation_and_ground_state": ["The learned potential PET-MAD, first guess at the structure, which DFT may not use (9 atoms): 14 s on 4 vCPUs (AMD EPYC).", "Our DFT code, r²SCAN single point, 5 runs (9 atoms): from 11 s (180 k-points, light settings) to 35 s (540 k-points) on 4 vCPUs (AMD EPYC), summing to 2.0 min.", "Our DFT code, r²SCAN relaxation (9 atoms, 210 k-points, 6 steps): 11 s on 16 vCPUs (AMD EPYC).", "Our DFT code, r²SCAN single point with band energies (9 atoms, 240 k-points, bands at 226 k-points): 16 s on 16 vCPUs (AMD EPYC).", "Our DFT code, r²SCAN single point with density of states (9 atoms, 128 k-points, 1,024-point k-mesh for the density of states): 13 s on 16 vCPUs (AMD EPYC).", "Our DFT code, r²SCAN+SOC single point with density of states (9 atoms, 128 k-points, 1,024-point k-mesh for the density of states): 25 s on 16 vCPUs (AMD EPYC).", "Together these used 26 vCPU-minutes."]}}